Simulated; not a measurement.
{"formula": "C12H14MnN4O14", "space_group": "P-1", "property": "band gap", "method": {"name": "HSE06, without phonons or spin–orbit coupling", "program": "dft", "known_error": "In our tests on eight chalcogenides of divalent manganese, HSE06 missed the measured gap by 0.3 eV on average, and was about 1 eV too narrow in the one oxide."}, "notes": ["The least direct gap is taken within one spin.", "Coordinates of k are in the reciprocal axes of the conventional cell.", "The remaining notes are on the crystal's structure and ground state.", "r²SCAN+U+rVV10 can choose the wrong magnetic order, or give one to a crystal that really has none."], "caution": "The crystal's structure or ground state is in some doubt; see the notes after the results.", "values": {"band_gap_eV": 1.51, "gap_type": "indirect, but nearly direct", "valence_top_at": "zone-boundary point k = (0.5, −0.5, 0)", "conduction_bottom_at": "zone-boundary point k = (0.5, 0, 0)", "least_direct_gap_eV": 1.54, "least_direct_gap_at": "zone-boundary point k = (0.5, 0, 0)", "sizes_of_the_largest_moments_within_atomic_spheres_μB": {"Mn": 4.18}}, "structure": {"cell": {"a": 7.305, "b": 7.746, "c": 8.346, "alpha": 63.85, "beta": 80.07, "gamma": 88.87}, "sites": [["Mn", "1a", 0, 0, 0], ["C", "2i", 0.1123, 0.3106, 0.099], ["C", "2i", 0.2795, 0.3616, 0.9478], ["C", "2i", 0.3596, 0.5474, 0.8618], ["C", "2i", 0.4147, 0.5406, 0.3322], ["C", "2i", 0.5055, 0.2753, 0.7576], ["C", "2i", 0.4887, 0.4047, 0.2776], ["O", "2i", -0.0023, 0.266, 0.7514], ["O", "2i", 0.0046, 0.8234, 0.8668], ["O", "2i", 0.101, 0.4135, 0.1811], ["O", "2i", 0.1525, 0.7685, 0.5054], ["O", "2i", 0.29, 0.0497, 0.9742], ["O", "2i", 0.2903, 0.1599, 0.5052], ["O", "2i", 0.4382, 0.1132, 0.2803], ["N", "2i", 0.3553, 0.2273, 0.8943], ["N", "2i", 0.4007, 0.2129, 0.3614], ["H", "2i", 0.0563, 0.7503, 0.3428], ["H", "2i", 0.0596, 0.6287, 0.2299], ["H", "2i", 0.0651, 0.7077, 0.6218], ["H", "2i", 0.186, 0.8951, 0.4919], ["H", "2i", 0.3, 0.6534, 0.9035], ["H", "2i", 0.2955, 0.5054, 0.4404], ["H", "2i", 0.4457, 0.8424, 0.2706]], "relaxed_in": "r²SCAN+U+rVV10 (U = 1.7 eV on Mn)", "starting_structure": "a measured one from the Crystallography Open Database"}, "ground_state": {"method": "r²SCAN+U+rVV10", "program": "dft", "energy_above_hull_meV_per_atom": 381, "band_gap_eV": 0.76, "magnetic_order": "ferromagnetic", "kind_of_order_is_decided_in_this_method": false}, "notes_on_the_results": {"notes": ["Both edges belong to the majority spin.", "The remaining notes are on the crystal's structure and ground state.", "Its volume ends 7% smaller than in the measured structure from which it began. The calculation leaves out thermal and zero-point expansion.", "The magnetic order is undecided, since the lowest states are too close to rank with confidence. The spins lie 7.3 Å or more apart and hardly couple, so they would be paramagnetic at all but the lowest temperatures."]}, "run_times": {"this_property": ["HSE06 single point with band energies (45 atoms, 3×3×3 k-mesh, bands at 7 k-points, spin-polarised): 52 s on 16 vCPUs (AMD EPYC)."]}}